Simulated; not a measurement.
{"material": "Fm-3m VH₂(111) on Pnnm NiSb₂(010)", "family": "joints between two conductors", "design": {"substrate": "NiSb2", "film": "VH2", "fit": 1}, "method": "One abrupt interface between two stoichiometric slabs in vacuum, at 0 K, with the film strained to the substrate. Indices are on the axes of each space group's standard setting. Each crystal was relaxed beforehand in r²SCAN+rVV10 in VASP. The learned potential PET-MAD ranked its faces and endings, and with D3 chose the arrangement, and but for magnetic metals and some other magnets set the film's thinning and inner displacements and each slab's far face, which DFT holds as they are. r²SCAN+rVV10 in our DFT code (PAW, 480 eV, dipole correction) relaxed up to 6 Å on each side of the interface, and the same atoms of each slab alone, for up to three pairs of endings. The values are those of the pair with the highest work of separation less the cost of its two cuts, which is the potential's less what the bare slabs gain in DFT.", "check_against_measurements": {"summary": "The works were compared with published values for 30 pairs. The 6 pairs of solid elements, whose values rest on estimated surface energies, were 0.27 J/m² off (root mean square), but the 24 of a metal on a carbide, nitride or boride, mostly measured as liquid drops and then raised by 28% (the median by which the solid metals' calculated surface energies exceed their liquids' measured surface tensions), were 1.3 J/m² too high on average, and their differences hardly beat predicting none (1.15 against 1.26 J/m²). The work functions of 41 faces, nearly all of elements, were 0.31 eV off, and 0.11 eV too low on average. Works between other compounds, and the distance, are unchecked. About a fifth of the library was added after this comparison: most of its magnets, ordered alloys and semimetals, every crystal of over 24 atoms, and those with Pr, Nd or a noble gas.", "properties": {"work of separation": {"bar": "missed, with an error in a change of 1.18 J/m², against a bar of 0.45 and 1.44 for predicting no change", "least_change_taken_as_resolved": "1.45 J/m²"}, "contact potential": {"bar": "missed, with an error in a change of 0.41 eV, against a bar of 0.30 and 0.82 for predicting no change", "least_change_taken_as_resolved": "0.45 eV"}}}, "warnings": ["VH₂ is taken to have no magnetic order, and so has no spin here, whether or not r²SCAN would give it a moment.", "Nothing tests how far the two crystals would react in time, or whether this interface could be grown. Other faces, endings or oxygen contents can give very different values."], "substrate": {"formula": "NiSb2", "space_group": "Pnnm", "lattice_lengths_A": [5.172, 6.294, 3.848], "face": "(010)", "cells_in_the_ending": 1, "outer_planes_before_relaxing": "Sb, Ni at 0.9 Å, Sb at 1.8 Å", "on_the_relaxed_bare_face": "each element's outermost atom lies at a depth of 0.0 Å for Sb and 1.1 Å for Ni", "bare_work_function_eV": 4.69}, "film": {"formula": "VH2", "space_group": "Fm-3m", "lattice_lengths_A": [4.182, 4.182, 4.182], "face": "(111)", "cells_in_the_ending": 1, "outer_planes_before_relaxing": "H, V at 0.6 Å, H at 1.2 Å, H at 2.4 Å", "on_the_relaxed_bare_face": "each element's outermost atom lies at a depth of 0.0 Å for H and 0.8 Å for V", "note": "The lattice lengths are the unstrained crystal's, and the bare levels the strained film's.", "bare_work_function_eV": 4.55}, "fit": "8 cells of VH₂(111) on 3 of NiSb₂(010), with [1-21] along [100], in 59.7 Å² and 132 atoms; the film is strained by +1.0% and −2.4% in the plane and +0.4% along its normal", "values": {"work_of_separation_J_per_m2": 1.04, "shortest_distance_across_A": 2.14, "contact_potential_eV": -0.14}, "standard_errors": {}, "definitions": {"work_of_separation_J_per_m2": "The energy to part the interface into two relaxed slabs, with the film still strained.", "shortest_distance_across_A": "The shortest distance between an atom of the substrate and one of the film.", "contact_potential_eV": "The film's work function less the substrate's, on the bare faces that join."}, "search": ["the learned potential PET-MAD, with D3's dispersion, relaxed 32 placings, and has a work of separation of 1.22 J/m² for this one", "NiSb₂ ends, before relaxing and in one cell of its face, in Sb, Ni at 0.9 Å, Sb at 1.8 Å", "VH₂ ends, before relaxing and in one cell of its face, in H, V at 0.6 Å, H at 1.2 Å, H at 2.4 Å"], "other_endings": [], "bonding": "shortest distance across 2.14 Å (H–Ni, the film's atom first); contacts within 1.17 times their covalent radii and 0.7 Å of both atoms' shortest: V–Sb 8.4 per nm² at 2.70–2.89 Å", "structure": {"cell_A": [[0.0, 5.172, 0.0], [-11.544, 0.0, 0.0], [0.0, 0.0, 34.56]], "symbols": "Sb Ni Sb Sb Ni Sb Sb Ni Sb Sb Ni Sb Sb Ni Sb Sb Ni Sb Sb Ni Sb Sb Ni Sb Sb Ni Sb Sb Ni Sb Sb Ni Sb Sb Ni Sb H V H H V H H V H H V H H V H H V H H V H H V H H V H H V H H V H H V H H V H H V H H V H H V H H V H H V H H V H H V H H V H H V H H V H H V H H V H H V H H V H H V H H V H H V H H V H H V H", "substrate_atoms": 36, "positions_from_the_learned_potential_A": [[-7.7, 3.72, 6.56], [-5.77, 2.54, 7.67], [-7.7, 0.97, 8.19], [-5.77, 3.74, 9.79], [-7.7, 0.01, 10.64], [-5.77, 1.45, 11.51], [-7.71, 4.01, 12.86], [-5.77, 2.58, 13.73], [-7.7, 1.14, 14.54], [-5.77, 3.67, 15.99], [-7.63, 5.13, 16.71], [-5.77, 1.3, 17.67], [-3.85, 3.72, 6.56], [-1.93, 2.54, 7.67], [-3.85, 0.97, 8.19], [-1.92, 3.74, 9.79], [-3.85, 0.01, 10.64], [-1.92, 1.45, 11.51], [-3.83, 4.01, 12.86], [-1.9, 2.59, 13.82], [-3.84, 1.14, 14.54], [-1.88, 3.78, 16.11], [-3.91, 5.13, 16.72], [-2.19, 1.39, 17.68], [-0.0, 3.72, 6.56], [-9.62, 2.54, 7.67], [-0.0, 0.97, 8.19], [-9.62, 3.74, 9.79], [-0.0, 0.01, 10.64], [-9.62, 1.45, 11.51], [-11.54, 4.05, 12.93], [-9.64, 2.59, 13.82], [-11.54, 1.12, 14.77], [-9.65, 3.78, 16.11], [-11.54, 5.17, 17.29], [-9.34, 1.39, 17.67], [-11.53, 1.31, 28.0], [-11.53, 3.03, 27.21], [-1.43, 2.15, 26.67], [-11.54, 3.02, 25.47], [-1.44, 2.14, 24.85], [-11.54, 1.26, 24.25], [-1.45, 2.14, 23.05], [-11.54, 1.25, 22.46], [-11.54, 2.97, 21.93], [-11.54, 1.36, 20.68], [-11.54, 3.14, 20.2], [-1.32, 2.24, 19.57], [-2.87, 1.31, 28.0], [-2.87, 3.03, 27.21], [-4.32, 2.15, 26.67], [-2.88, 3.02, 25.47], [-4.32, 2.14, 24.85], [-2.88, 1.26, 24.25], [-4.34, 2.14, 23.04], [-2.9, 1.26, 22.42], [-2.88, 2.97, 21.88], [-2.85, 1.21, 20.64], [-2.83, 2.96, 20.12], [-4.26, 2.16, 19.46], [-1.43, 3.9, 28.0], [-1.43, 0.45, 27.21], [-2.88, 4.73, 26.67], [-1.43, 0.43, 25.47], [-2.88, 4.72, 24.85], [-1.44, 3.84, 24.25], [-2.9, 4.73, 23.04], [-1.45, 3.87, 22.47], [-1.44, 0.4, 21.85], [-1.46, 3.94, 20.7], [-1.34, 0.4, 20.01], [-2.8, 4.59, 19.37], [-5.76, 1.31, 28.0], [-5.76, 3.03, 27.21], [-7.21, 2.15, 26.67], [-5.76, 3.02, 25.47], [-7.21, 2.14, 24.85], [-5.76, 1.26, 24.25], [-7.19, 2.14, 23.04], [-5.77, 1.24, 22.39], [-5.77, 2.96, 21.85], [-5.77, 1.17, 20.6], [-5.76, 2.92, 20.09], [-7.27, 2.16, 19.46], [-4.32, 3.9, 28.0], [-4.32, 0.45, 27.21], [-5.76, 4.73, 26.67], [-4.32, 0.43, 25.47], [-5.76, 4.72, 24.85], [-4.32, 3.84, 24.25], [-5.77, 4.73, 23.04], [-4.33, 3.86, 22.42], [-4.32, 0.37, 21.76], [-4.31, 3.85, 20.62], [-4.28, 0.35, 19.9], [-5.77, 4.56, 19.38], [-8.65, 1.31, 28.0], [-8.65, 3.03, 27.21], [-10.09, 2.15, 26.67], [-8.65, 3.02, 25.47], [-10.09, 2.14, 24.85], [-8.65, 1.26, 24.25], [-10.08, 2.14, 23.05], [-8.64, 1.26, 22.42], [-8.65, 2.97, 21.88], [-8.69, 1.21, 20.64], [-8.7, 2.95, 20.12], [-10.21, 2.24, 19.57], [-7.2, 3.9, 28.0], [-7.2, 0.45, 27.21], [-8.65, 4.73, 26.67], [-7.21, 0.43, 25.47], [-8.65, 4.72, 24.85], [-7.21, 3.84, 24.25], [-8.63, 4.73, 23.04], [-7.2, 3.86, 22.42], [-7.21, 0.37, 21.76], [-7.23, 3.85, 20.62], [-7.26, 0.35, 19.9], [-8.74, 4.59, 19.37], [-10.09, 3.9, 28.0], [-10.09, 0.45, 27.21], [-11.53, 4.73, 26.67], [-10.09, 0.43, 25.47], [-11.54, 4.72, 24.85], [-10.09, 3.84, 24.25], [-11.54, 4.73, 23.06], [-10.08, 3.87, 22.47], [-10.09, 0.4, 21.85], [-10.07, 3.94, 20.7], [-10.19, 0.4, 20.01], [-11.54, 4.68, 19.05]], "relaxed_positions_A": [[-7.7, 3.72, 6.56], [-5.77, 2.54, 7.67], [-7.7, 0.97, 8.19], [-5.77, 3.74, 9.79], [-7.7, 0.01, 10.64], [-5.77, 1.45, 11.51], [-7.71, 4.05, 12.88], [-5.77, 2.62, 13.71], [-7.69, 1.19, 14.57], [-5.77, 3.68, 16.02], [-7.64, 5.16, 16.73], [-5.77, 1.27, 17.73], [-3.85, 3.72, 6.56], [-1.93, 2.54, 7.67], [-3.85, 0.97, 8.19], [-1.92, 3.74, 9.79], [-3.85, 0.01, 10.64], [-1.92, 1.45, 11.51], [-3.83, 4.06, 12.88], [-1.9, 2.62, 13.8], [-3.85, 1.19, 14.57], [-1.89, 3.77, 16.13], [-3.9, 5.16, 16.73], [-2.16, 1.38, 17.73], [-0.0, 3.72, 6.56], [-9.62, 2.54, 7.67], [-0.0, 0.97, 8.19], [-9.62, 3.74, 9.79], [-0.0, 0.01, 10.64], [-9.62, 1.45, 11.51], [-11.54, 4.08, 12.94], [-9.64, 2.62, 13.8], [-11.54, 1.18, 14.74], [-9.65, 3.77, 16.13], [-11.54, 5.23, 17.11], [-9.39, 1.38, 17.73], [-11.54, 1.25, 28.09], [-11.54, 2.96, 27.31], [-1.44, 2.08, 26.76], [-11.54, 2.95, 25.56], [-1.44, 2.07, 24.94], [-11.54, 1.19, 24.34], [-1.46, 2.09, 23.14], [-11.54, 1.21, 22.55], [-11.54, 2.93, 22.04], [-11.54, 1.33, 20.76], [-11.54, 3.1, 20.32], [-1.31, 2.19, 19.63], [-2.88, 1.25, 28.09], [-2.88, 2.96, 27.31], [-4.32, 2.08, 26.76], [-2.88, 2.95, 25.56], [-4.33, 2.07, 24.94], [-2.88, 1.19, 24.34], [-4.35, 2.09, 23.13], [-2.91, 1.21, 22.51], [-2.88, 2.91, 21.93], [-2.86, 1.19, 20.69], [-2.85, 2.92, 20.17], [-4.27, 2.13, 19.44], [-1.44, 3.83, 28.09], [-1.44, 0.38, 27.31], [-2.88, 4.66, 26.76], [-1.44, 0.37, 25.56], [-2.88, 4.65, 24.94], [-1.44, 3.78, 24.34], [-2.91, 4.68, 23.12], [-1.45, 3.81, 22.54], [-1.45, 0.36, 21.92], [-1.48, 3.9, 20.76], [-1.34, 0.37, 20.1], [-2.78, 4.54, 19.36], [-5.76, 1.25, 28.09], [-5.76, 2.96, 27.31], [-7.21, 2.08, 26.76], [-5.77, 2.95, 25.56], [-7.21, 2.07, 24.94], [-5.77, 1.19, 24.34], [-7.19, 2.09, 23.13], [-5.77, 1.19, 22.47], [-5.77, 2.89, 21.89], [-5.77, 1.14, 20.65], [-5.77, 2.88, 20.12], [-7.27, 2.13, 19.44], [-4.32, 3.83, 28.09], [-4.32, 0.38, 27.31], [-5.77, 4.66, 26.76], [-4.32, 0.37, 25.56], [-5.77, 4.65, 24.94], [-4.33, 3.78, 24.34], [-5.77, 4.67, 23.12], [-4.33, 3.79, 22.5], [-4.33, 0.32, 21.81], [-4.32, 3.82, 20.67], [-4.28, 0.3, 19.95], [-5.77, 4.5, 19.34], [-8.65, 1.25, 28.09], [-8.65, 2.96, 27.31], [-10.1, 2.08, 26.76], [-8.65, 2.95, 25.56], [-10.1, 2.07, 24.94], [-8.65, 1.19, 24.34], [-10.08, 2.09, 23.14], [-8.63, 1.21, 22.51], [-8.65, 2.91, 21.93], [-8.68, 1.19, 20.69], [-8.69, 2.92, 20.17], [-10.22, 2.19, 19.64], [-7.21, 3.83, 28.09], [-7.21, 0.38, 27.31], [-8.65, 4.66, 26.76], [-7.21, 0.37, 25.56], [-8.65, 4.65, 24.94], [-7.21, 3.78, 24.34], [-8.63, 4.68, 23.12], [-7.2, 3.79, 22.5], [-7.21, 0.32, 21.81], [-7.22, 3.82, 20.67], [-7.26, 0.3, 19.95], [-8.76, 4.54, 19.36], [-10.09, 3.83, 28.09], [-10.09, 0.38, 27.31], [-11.54, 4.66, 26.76], [-10.1, 0.37, 25.56], [-11.54, 4.65, 24.94], [-10.1, 3.78, 24.34], [-11.54, 4.68, 23.15], [-10.08, 3.81, 22.54], [-10.08, 0.36, 21.92], [-10.05, 3.9, 20.76], [-10.2, 0.37, 20.1], [-11.54, 4.64, 19.17]], "largest_force_eV_per_A": 0.044}, "run_times": ["structure search with the learned potential PET-MAD and D3 (132 atoms): 312 s on 16 vCPUs (AMD EPYC).", "r²SCAN+rVV10 relaxation of a slab in our DFT code, 3 runs (36 to 132 atoms): 58 to 297 s each on 16 vCPUs (AMD EPYC).", "r²SCAN+rVV10 single point of a slab in our DFT code, 3 runs (36 to 132 atoms): 48 to 248 s each on 16 vCPUs (AMD EPYC)."]}